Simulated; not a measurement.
{"formula": "CuGa6Sb7Te8Cl24", "space_group": "P-1", "property": "effective masses", "method": {"name": "r²SCAN+rVV10 without spin–orbit coupling or phonons, as the bare bands' conductivity masses, averaged over each edge's carriers at 300 K", "program": "The DFT code and BoltzTraP2 26.3.1"}, "notes": ["A carrier's mass is the harmonic mean over directions.", "The distance to the next band is the least at one k-point, among the states within 0.1 eV of the edge.", "A density-of-states mass gives the effective density of states at 300 K, and can lie under the conductivity mass where a band isn't parabolic.", "Spin–orbit coupling on its heavy atoms can change the masses markedly.", "Values are capped at 50 mₑ. A heavier mass is only rough, and the interpolation's noise can make it far too light.", "Coordinates of k are in the reciprocal axes of the conventional cell.", "The remaining notes are on the crystal's structure and ground state.", "r²SCAN+rVV10 puts Cu's and Ag's filled d levels too high, so such a compound's gap is typically 1 to 2 eV too narrow, and can close.", "With spin–orbit coupling a gap in r²SCAN+rVV10 is usually too narrow, so it needn't be nearer the real one than the gap without."], "caution": "Some of these results are doubtful; see the notes after them.", "values": {"electron_mass_mₑ": 3.8, "electron_masses_by_direction_mₑ": {"at 11° from c": 1.9, "at 14° from the normal to the ac plane": 5.6, "at 24° from a": 13}, "electron_density_of_states_mass_mₑ": 3.1, "effective_density_of_conduction_states_at_300_K_per_cm3": 1.4e+20, "conduction_bottom_at": "zone-boundary point k = (0, 0.5, −0.5)", "distance_to_the_next_conduction_band_eV": 0.09, "hole_mass_mₑ": 26, "hole_masses_by_direction_mₑ": {"at 4° from [110]": 12, "at 8° from [1−10]": 45, "at 7° from the normal to the ab plane": "over 50"}, "hole_density_of_states_mass_mₑ": 8.4, "effective_density_of_valence_states_at_300_K_per_cm3": 6.2e+20, "valence_top_at": "zone-boundary point k = (0.5, 0.5, −0.5)", "distance_to_the_next_valence_band_eV": 0.27}, "structure": {"cell": {"a": 11.68, "b": 11.967, "c": 12.315, "alpha": 112.16, "beta": 111.46, "gamma": 100.39}, "sites": [["Cu", "1a", 0, 0, 0], ["Ga", "2i", 0.0235, 0.7119, 0.798], ["Ga", "2i", 0.0807, 0.7833, 0.3932], ["Ga", "2i", 0.3762, 0.1659, 0.2416], ["Sb", "1e", 0.5, 0.5, 0], ["Sb", "2i", 0.2914, 0.1942, 0.6329], ["Sb", "2i", 0.352, 0.7761, 0.0945], ["Sb", "2i", 0.3564, 0.5377, 0.2573], ["Te", "2i", 0.2387, 0.5013, 0.9903], ["Te", "2i", 0.3922, 0.209, 0.8902], ["Te", "2i", 0.3925, 0.4688, 0.7223], ["Te", "2i", 0.4639, 0.8162, 0.3667], ["Cl", "2i", 0.0224, 0.1058, 0.6825], ["Cl", "2i", 0.0301, 0.7047, 0.9746], ["Cl", "2i", 0.0402, 0.325, 0.5562], ["Cl", "2i", 0.0515, 0.9184, 0.8433], ["Cl", "2i", 0.1197, 0.6537, 0.2412], ["Cl", "2i", 0.1593, 0.4199, 0.3799], ["Cl", "2i", 0.2019, 0.6889, 0.7877], ["Cl", "2i", 0.2432, 0.2273, 0.1161], ["Cl", "2i", 0.2748, 0.9104, 0.5696], ["Cl", "2i", 0.2656, 0.0333, 0.2814], ["Cl", "2i", 0.4836, 0.6554, 0.5734], ["Cl", "2i", 0.4754, 0.0737, 0.1365]], "relaxed_in": "r²SCAN+rVV10", "starting_structure": "a calculated one from the Materials Project"}, "ground_state": {"method": "r²SCAN+rVV10", "program": "dft", "energy_above_hull_meV_per_atom": 0, "magnetic_order": "none"}, "notes_on_the_results": {"notes": ["Holes, whose edge lies at the zone-boundary point k = (0.5, 0.5, −0.5): 11.9 mₑ at 4° from [110], 44.7 at 8° from [1−10] and 140 at 7° from the normal to the ab plane, with a harmonic mean of 26.4. Their density-of-states mass, with all bands and valleys, is 8.45 mₑ. At the edge's own wavevector, the next band lies 0.37 eV lower. Among the states within 0.1 eV of the edge, that vertical distance falls to about 0.27 eV.", "HSE06 puts the valence top at zone-boundary point k = (0.5, 0, −0.5), so the holes' masses may differ from these.", "The remaining notes are on the crystal's structure and ground state.", "The ground state's band edges weren't searched for again with spin–orbit coupling, so its gap with that may be too wide."], "on_the_method": {"known_error": "We have no test on bands as narrow as its electrons' and holes', whose masses depend strongly on the functional, and whose real carriers often hop as small polarons."}}, "run_times": {"this_property": ["r²SCAN+rVV10 single point with band energies, 6 runs (46 atoms, 8 k-points): from 24 s (bands at 1 k-point) to 14 min (bands at 320 k-points) on 16 vCPUs, summing to 26 min.", "BoltzTraP2, band interpolation and Boltzmann transport (46 atoms, 8 bands, 246 irreducible k-points): 3 s on 4 vCPUs (AMD EPYC).", "Together these used 6.8 vCPU-hours."]}}